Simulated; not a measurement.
{"reaction": "[La(C₄H₄O₆)(H₂O)₇]⁺ ⇌ [La(C₄H₃O₆)(H₂O)₆] + H₂O + H⁺", "what": "Loss of a proton from La(III) with 1 × L-tartrate, at a net charge of +1", "ligand": {"name": "L-tartrate", "as_a_neutral_molecule": "C₄H₆O₆", "SMILES_without_its_movable_protons,_and_with_its_donors_numbered": "[O-:2]C(=[O:3])[C@H]([O-:1])[C@@H]([O-:6])C([O-:4])=[O:5]"}, "about": "An equilibrium in water at 25 °C and infinite dilution, of the sort that decides what wet etches, cleans and polishes dissolve and keep in solution. A complex here has one central atom, and is given in its lowest form found, with whatever number of bound waters that has. Ions and ligands are crossed to fill series, so many of these species would really precipitate, polymerise or react further, or form too slowly to be seen, and none of that is considered.", "series": ["Loss of a proton from M(III) with 1 × L-tartrate, at a net charge of +1", "Loss of a proton from La(III) with 1 × L, at a net charge of +1", "Loss of a proton from La(III) with n × L-tartrate, at a net charge of +3 − 2n", "Loss of a proton from La(III) with 1 × L-tartrate, at a net charge of q"], "method": {"solvent": "There are two models of the water, both inside a continuum. The fuller one gives each solute 12 explicit outer waters, beyond any that are bound to its centre. The other has no outer waters. The continuum has no hydrogen bonds, and hydrates small or highly charged ions too weakly, so without outer waters a reaction that neutralises charge is often too favourable by many powers of ten.", "structures": "The learned potential OrbMol-v2, with a cheap continuum and corrections from DFT, searched the number of bound waters, the donors, the protons' places, the shape and the conformation. The lowest forms were then relaxed in B3LYP-D4 by PySCF, in C-PCM water with SMD's radii, with def2-SVP on H to F, def2-TZVP on heavier atoms (less the main groups' f functions), and diffuse functions on N, chalcogens and halogens. They were ranked by their free energy in ωB97M-V, the main method, less 8 kJ/mol for each bound water, which is our estimate of its gain from outer waters. The lowest was given outer waters, as were any close second and any likely form with one or two more bound waters, which may last only among outer ones. The lowest of those was then taken, by that method and the potential's vibrations, or by DFT's own where those were in doubt. It's used in every method. The model with no outer waters uses the form from which that cluster was begun, which needn't be its own lowest. Except under its clusters, a species is described below as it is with no outer waters.", "outer_waters": "The learned potential searched about 250 arrangements of the outer waters on that form, and B3LYP-D4 relaxed the whole of the likeliest cluster in which the solute keeps its protons and ligands. Its vibrations are from one-sided differences of DFT's forces, less the potential's estimate of their anharmonic error. A solute X has the chemical potential of X(H₂O)₁₂, less that of (H₂O)₁₂ at a twelfth of the liquid's concentration. One minimum so stands for the liquid's many arrangements. Bound waters may come off as it relaxes, which leaves more than 12 outer ones, and those further ones are subtracted at water's own chemical potential. The solute's conformation isn't searched again among the waters, so it may keep an inner hydrogen bond that they would really open. A free ligand, or an ion with only water's ligands, usually has the mean of two or three independent searches. Any CCSD(T) value with outer waters is ωB97M-V's, plus what CCSD(T) changes in the reaction without them, in which each proton is for this counted as H₃O⁺ less H₂O. There is none if a species has another form among the waters.", "free_energies": "All methods share the terms for nuclear motion: a rigid rotor with B3LYP-D4's unscaled harmonic vibrations, from differences of its forces, with Grimme's free-rotor entropy for modes under about 100 cm⁻¹. Small imaginary wavenumbers, which waters' nearly free turns often give, count as real. The terms include the spin's multiplicity and the symmetry number, which for a complex and its clusters is that of its donors on the nearest ideal polyhedron, halved if it's chiral and its ligand isn't. A linear complex has the whole molecule's, if that is larger. Other forms, conformers and orbital degeneracy aren't counted. Solutes are at 1 mol/L, and water is the pure liquid.", "stand_ins": "So it searched again, with a closed-shell element standing in for the centre, for the forms and outer waters of [La(C₄H₄O₆)(H₂O)₇]⁺, and for the forms and outer waters of [La(C₄H₃O₆)(H₂O)₆]. DFT relaxed both results with the real element, and the second was taken if it was clearly lower or a new form.", "energies": "Final energies are single points by PySCF, in the def2-TZVPD basis with density fitting, in SMD's continuum of water at 25 °C, with SMD18's radii for Br and I and at least 2 Å for each metal. Elements past Kr have def2's scalar-relativistic core potentials, and there is no other relativity, no spin–orbit coupling and no counterpoise correction. The second continuum is C-PCM, with 1.2 times the van der Waals radii (1.32 Å for H, and at least 2.4 Å for metals) and no surface tensions. The values in a vacuum are on the same structures. There most ions with two or more negative charges don't bind their last electrons, which only the basis holds in.", "water": "With outer waters, a water molecule's chemical potential is the step from (H₂O)₁₂ to (H₂O)₁₃, by the means of about 16 searches of each. Without them, it's that of one molecule in the continuum, at 55.34 mol/L.", "protons": "With outer waters, the proton's chemical potential is calculated, as the step from (H₂O)₁₂ to H⁺(H₂O)₁₂. Without them it isn't calculated: its hydration free energy is −1112.5 kJ/mol, which Tissandier and colleagues derived from measurements (as given by Kelly, Cramer and Truhlar, J. Phys. Chem. B 111, 408).", "properties": "Charges, spins and Wiberg's bond orders are of ωB97M-V's orbitals in SMD, in intrinsic atomic orbitals that are built on the free atoms' Hartree–Fock orbitals. The frontier levels are that calculation's too, where the lowest empty one is often a diffuse state, and the dipole is about the centre of mass.", "tests": "Of 464 species that were searched again with twice the starts, 13 came out over 14 kJ/mol lower with outer waters, which is 2.5 powers of ten in a constant, and 13 as much higher. The largest fall was 25 kJ/mol. Of 925 searches of outer waters on ions that had several, 1 ended over 25 kJ/mol above their middle one, or the lower of two. Such a stray is left out, but wouldn't be noticed in a complex with a ligand, which nearly always has only one. In 189 reactions with no outer waters, ωB97M-V/def2-QZVPPD was 2.9 kJ/mol from the main method on average (4.2% of their free energies' mean size). In 189 reactions with no outer waters, ωB97M-V by Psi4 was 0.9 kJ/mol from the main method on average (1.3% of their free energies' mean size).", "runs": "The runs below include those on rival forms, whose warnings needn't apply to the forms that are used."}, "results": [{"model": "with 12 outer waters", "equation": "[La(C₄H₄O₆)(H₂O)₇]⁺ ⇌ [La(C₄H₃O₆)(H₂O)₆] + H₂O + H⁺", "known_error": "Against 183 pKa values of complexes and oxoacids that were measured, or follow from measured constants, ωB97M-V's values with 12 outer waters were 1.6 powers of ten off on average (26% of their mean size), with a mean error of −0.3. The other methods' average misses were: PBE0-D3(BJ) 2.2, r²SCAN-D4 2.6, CCSD(T) 2.1 (on 81). Between like-charged cases that differ only in the ion or the ligand, the 1548 changes were off by 55% of their measured mean size, and 90% of the 1221 of a power of ten or more had the right sign. Within one oxidation state, the 563 changes were off by 80% of their measured mean size, and 85% of the 362 of a power of ten or more had the right sign. The check of ωB97M-V, whose marks were 2 powers of ten, 50% and 85%, was missed. For the 50 with this case's charges, the mean error was −0.1, with a standard deviation of 2.5. For the 9 with this ligand, the mean error was −1.7, with a standard deviation of 3.1. Too few have this ion to give an error for those.", "scatter": "Independent searches of one solute's outer waters scatter by about 6 kJ/mol, which here is a standard deviation of about 1.4 in the value.", "pKa": {"ωB97M-V": 7.3, "PBE0-D3(BJ)": 4.8, "r²SCAN-D4": 5.0}, "agreement": "The 3 methods agree in sign, and span 2.5, or 34% of ωB97M-V's value. They share the structures and the model of the water, whose errors aren't in that spread."}, {"model": "with no outer waters", "equation": "[La(C₄H₄O₆)(H₂O)₇]⁺ ⇌ [La(C₄H₃O₆)(H₂O)₆] + H₂O + H⁺", "known_error": "Against 184 pKa values of complexes and oxoacids that were measured, or follow from measured constants, ωB97M-V's values with no outer waters were 3.7 powers of ten off on average (61% of their mean size), with a mean error of −1.6. The other methods' average misses were: PBE0-D3(BJ) 3.7, r²SCAN-D4 3.6, LC-ωPBE-D3(BJ) 3.8, CCSD(T) 4.3 (on 98). Between like-charged cases that differ only in the ion or the ligand, the 1583 changes were off by 91% of their measured mean size, and 87% of the 1256 of a power of ten or more had the right sign. Within one oxidation state, the 564 changes were off by 118% of their measured mean size, and 85% of the 363 of a power of ten or more had the right sign. The check of ωB97M-V, whose marks were 2 powers of ten, 50% and 85%, was missed. For the 50 with this case's charges, the mean error was −2.6, with a standard deviation of 3.1. For the 9 with this ligand, the mean error was −3.4, with a standard deviation of 1.5. Too few have this ion to give an error for those.", "pKa": {"ωB97M-V": 9.8, "PBE0-D3(BJ)": 11.8, "r²SCAN-D4": 11.2, "LC-ωPBE-D3(BJ)": 11.5}, "agreement": "The 4 methods agree in sign, and span 2.0, or 20% of ωB97M-V's value. They share the structures and the model of the water, whose errors aren't in that spread.", "in_another_continuum": {"ωB97M-V in C-PCM": 9.5}}], "free_energy's_parts_kJ_per_mol": {"ωB97M-V energy in a vacuum": 1245.1, "ωB97M-V SMD solvation": 10.0, "the protons' cited hydration": -1112.5, "B3LYP-D4 nuclear motion, with spin and symmetry": -87.0, "total with no outer waters": 55.7, "ωB97M-V change to the model with outer waters": -14.1, "total with 12 outer waters": 41.6}, "species": [{"species": "[La(C₄H₄O₆)(H₂O)₇]⁺", "spin": "singlet", "coordination_number": 9, "shape": "capped square antiprismatic", "bonds_to_the_centre": [{"donor": "carboxyl O of C₄H₄O₆", "B3LYP-D4_lengths_Å": [2.561, 2.614], "ωB97M-V_bond_orders": [0.33, 0.28]}, {"donor": "H₂O", "B3LYP-D4_lengths_Å": [2.658, 2.66, 2.672, 2.672, 2.676, 2.689, 2.694], "ωB97M-V_bond_orders": [0.24, 0.25, 0.24, 0.24, 0.23, 0.23, 0.22]}], "ωB97M-V_charges_e": {"La": 1.67, "C₄H₄O₆": -1.44, "H₂O, on average": 0.11}, "the_ligands'_movable_protons_are_on": {"alcohol O": 2}, "most_positive_proton": {"on": "O", "ωB97M-V_charge_e": 0.425, "B3LYP-D4_bond_length_Å": 0.97}, "ωB97M-V_levels_eV": {"highest filled": -9.682, "lowest empty": 0.323}, "ωB97M-V_dipole_D": 33.31, "ωB97M-V_SMD_solvation_energy_kJ_per_mol": -582.1, "B3LYP-D4_zero_point_energy_kJ_per_mol": 676.7, "symmetry_number": 1, "searched": {"relaxations by the learned potential": 1056, "constitutions ranked by DFT": 128, "forms that DFT began to relax": 24}, "other_forms": [{"form": "[La(C₄H₄O₆)(H₂O)₆]⁺", "spin": "singlet", "shape": "dodecahedral", "donors": {"carboxyl O of C₄H₄O₆": 2, "H₂O": 6}, "the_ligands'_movable_protons_are_on": {"alcohol O": 2}, "free_energy_above_it_with_no_outer_waters_kJ_per_mol": {"ωB97M-V": -5.5, "PBE0-D3(BJ)": -9.5, "r²SCAN-D4": -2.8, "LC-ωPBE-D3(BJ)": -11.3}}, {"form": "[La(C₄H₄O₆)(H₂O)₆]⁺", "spin": "singlet", "shape": "tricapped trigonal prismatic", "donors": {"carboxyl O of C₄H₄O₆": 1, "alcohol OH of C₄H₄O₆": 2, "H₂O": 6}, "the_ligands'_movable_protons_are_on": {"alcohol O, bound to the centre": 2}, "free_energy_above_it_with_no_outer_waters_kJ_per_mol": {"ωB97M-V": -0.7, "PBE0-D3(BJ)": -1.9, "r²SCAN-D4": 3.7, "LC-ωPBE-D3(BJ)": -8.6}}], "B3LYP-D4_harmonic_wavenumbers_cm⁻¹": "17i 22 40 46 53 60 68 74 77 83 85 93 100 108 112 118 119 134 136 141 142 152 184 192 200 203 204 210 215 221 223 233 236 247 253 266 268 274 286 294 310 328 329 333 370 376 376 378 405 406 420 457 466 505 522 565 698 721 752 801 812 828 943 956 1038 1090 1093 1213 1222 1252 1334 1368 1373 1450 1468 1561 1565 1566 1568 1573 1581 1587 1595 1612 3089 3102 3322 3344 3686 3704 3712 3744 3761 3761 3762 3810 3812 3819 3830 3840 3840 3841", "B3LYP-D4_atoms_Å": "La 0.000 0.000 0.000; O 2.469 0.020 -0.857; C 3.191 -1.011 -1.004; O 2.980 -1.936 -1.826; C 4.391 -1.172 -0.060; O 5.374 -2.017 -0.628; C 3.955 -1.730 1.330; O 5.051 -1.689 2.225; C 2.752 -0.959 1.891; O 1.600 -1.318 1.503; O 2.992 0.005 2.658; H 4.844 -0.183 0.107; H 3.671 -2.784 1.193; O 0.271 -2.031 -1.741; O 1.049 1.696 1.760; O -2.412 -0.179 -1.101; O -1.223 -2.263 0.737; O 0.323 0.957 -2.497; O -0.957 2.480 -0.271; O -1.673 0.381 2.049; H 4.899 -2.643 -1.205; H 5.025 -0.819 2.662; H -0.163 -1.843 -2.587; H 1.242 -2.060 -1.941; H 1.477 2.469 1.361; H 1.773 1.194 2.212; H -2.650 -1.065 -1.416; H -2.590 0.411 -1.851; H -1.119 -2.851 -0.030; H -2.179 -2.207 0.889; H 1.287 0.829 -2.540; H 0.188 1.912 -2.600; H -1.576 2.611 -1.006; H -1.424 2.810 0.513; H -2.618 0.303 1.844; H -1.578 1.246 2.477", "forms_compared_with_outer_waters": {"about": "Each is from its own search, and as DFT left it. Their free energies are by ωB97M-V and the learned potential's vibrations, and are unsure by about 10 kJ/mol. ", "forms": [{"form": "[La(C₄H₄O₆)(H₂O)₇]⁺", "spin": "singlet", "shape": "capped square antiprismatic", "donors": {"carboxyl O of C₄H₄O₆": 2, "H₂O": 7}, "the_ligands'_movable_protons_are_on": {"alcohol O": 2}, "free_energy_kJ_per_mol": 0}, {"form": "[La(C₄H₄O₆)(H₂O)₆]⁺", "spin": "singlet", "shape": "square antiprismatic", "donors": {"carboxyl O of C₄H₄O₆": 2, "H₂O": 6}, "the_ligands'_movable_protons_are_on": {"alcohol O": 2}, "free_energy_kJ_per_mol": 10}]}, "its_clusters_with_outer_waters": [{"hydrogen_bonds_given_to_the_outer_waters": 11, "hydrogen_bonds_taken_from_them": 6, "ωB97M-V_charge_on_them_e": 0.33, "B3LYP-D4_bonds_to_the_centre_Å": {"carboxyl O of C₄H₄O₆": [2.57, 2.631], "H₂O": [2.661, 2.666, 2.667, 2.669, 2.675, 2.711, 2.721]}, "ωB97M-V_chemical_potential_less_that_with_no_outer_waters_kJ_per_mol": -5.6}], "the_first_cluster's_B3LYP-D4_atoms_Å": "La 0.000 0.000 0.000; O 2.584 0.172 -0.462; C 3.390 -0.779 -0.636; O 3.384 -1.571 -1.621; C 4.445 -1.031 0.449; O 5.491 -1.847 -0.040; C 3.822 -1.675 1.724; O 4.790 -1.726 2.757; C 2.577 -0.897 2.170; O 1.460 -1.261 1.699; O 2.761 0.082 2.935; H 4.867 -0.058 0.747; H 3.540 -2.709 1.482; O 0.637 -2.014 -1.714; O 1.018 1.803 1.750; O -2.381 -0.193 -1.173; O -1.226 -2.261 0.714; O 0.338 0.973 -2.468; O -1.080 2.423 -0.268; O -1.604 0.142 2.125; H 5.123 -2.325 -0.807; H 4.774 -0.862 3.204; H 0.270 -1.758 -2.595; H 1.615 -1.972 -1.806; H 1.430 2.531 1.244; H 1.728 1.323 2.244; H -2.600 -1.017 -1.672; H -2.507 0.557 -1.800; H -1.288 -3.003 0.072; H -2.120 -2.132 1.063; H 1.149 0.618 -2.909; H 0.393 1.947 -2.616; H -1.577 2.466 -1.117; H -1.734 2.698 0.423; H -2.525 0.260 1.816; H -1.439 0.909 2.714; O -1.068 -4.070 -1.341; H -0.260 -3.539 -1.545; H -0.806 -5.002 -1.336; O -2.740 2.194 -2.439; H -2.714 2.473 -3.365; H -3.630 2.447 -2.076; O -5.035 2.671 -1.098; H -4.906 3.538 -0.648; H -4.825 2.006 -0.409; O -2.823 -2.441 -2.656; H -2.329 -3.187 -2.243; H -3.699 -2.781 -2.892; O -2.934 3.129 1.612; H -3.444 2.301 1.509; H -2.368 3.009 2.406; O 0.816 3.653 -2.915; H 1.033 3.897 -1.986; H 0.044 4.194 -3.139; O -0.702 -1.169 -3.985; H -0.643 -0.278 -3.585; H -1.551 -1.545 -3.669; O 2.554 -0.020 -3.766; H 2.884 -0.644 -3.078; H 2.260 -0.584 -4.497; O -4.074 0.665 0.767; H -4.780 0.041 0.991; H -3.551 0.247 0.034; O -0.971 2.519 3.439; H -0.137 2.397 2.919; H -0.713 2.614 4.368; O -4.473 5.004 0.343; H -3.909 5.615 -0.155; H -3.852 4.471 0.892; O 1.182 3.895 -0.163; H 0.288 3.464 -0.169; H 1.046 4.773 0.223"}, {"species": "[La(C₄H₃O₆)(H₂O)₆]", "spin": "singlet", "coordination_number": 9, "shape": "tricapped trigonal prismatic", "bonds_to_the_centre": [{"donor": "alcohol O of C₄H₃O₆", "B3LYP-D4_lengths_Å": [2.396], "ωB97M-V_bond_orders": [0.51]}, {"donor": "carboxyl O of C₄H₃O₆", "B3LYP-D4_lengths_Å": [2.633], "ωB97M-V_bond_orders": [0.26]}, {"donor": "alcohol OH of C₄H₃O₆", "B3LYP-D4_lengths_Å": [2.744], "ωB97M-V_bond_orders": [0.2]}, {"donor": "H₂O", "B3LYP-D4_lengths_Å": [2.657, 2.668, 2.676, 2.7, 2.716, 2.719], "ωB97M-V_bond_orders": [0.24, 0.25, 0.23, 0.22, 0.21, 0.22]}], "ωB97M-V_charges_e": {"La": 1.62, "C₄H₃O₆": -2.28, "H₂O, on average": 0.11}, "the_ligands'_movable_protons_are_on": {"alcohol O, bound to the centre": 1}, "most_positive_proton": {"on": "O", "ωB97M-V_charge_e": 0.425, "B3LYP-D4_bond_length_Å": 0.97}, "ωB97M-V_levels_eV": {"highest filled": -8.823, "lowest empty": 0.362}, "ωB97M-V_dipole_D": 41.77, "ωB97M-V_SMD_solvation_energy_kJ_per_mol": -541.2, "B3LYP-D4_zero_point_energy_kJ_per_mol": 577.1, "symmetry_number": 1, "searched": {"relaxations by the learned potential": 528, "constitutions ranked by DFT": 64, "forms that DFT began to relax": 18}, "other_forms": [{"form": "[La(C₄H₃O₆)(H₂O)₅]", "spin": "singlet", "shape": "dodecahedral", "donors": {"carboxyl O of C₄H₃O₆": 1, "alcohol O of C₄H₃O₆": 1, "alcohol OH of C₄H₃O₆": 1, "H₂O": 5}, "the_ligands'_movable_protons_are_on": {"alcohol O, bound to the centre": 1}, "free_energy_above_it_with_no_outer_waters_kJ_per_mol": {"ωB97M-V": -1.1, "PBE0-D3(BJ)": -6.2, "r²SCAN-D4": -0.3, "LC-ωPBE-D3(BJ)": -7.4}}, {"form": "[La(C₄H₃O₆)(H₂O)₄]", "spin": "singlet", "shape": "capped trigonal prismatic", "donors": {"alcohol OH of C₄H₃O₆": 1, "alcohol O of C₄H₃O₆": 1, "carboxyl O of C₄H₃O₆": 1, "H₂O": 4}, "the_ligands'_movable_protons_are_on": {"alcohol O, bound to the centre": 1}, "free_energy_above_it_with_no_outer_waters_kJ_per_mol": {"ωB97M-V": 2.7, "PBE0-D3(BJ)": -4.4, "r²SCAN-D4": 5.1, "LC-ωPBE-D3(BJ)": -6.8}}], "B3LYP-D4_harmonic_wavenumbers_cm⁻¹": "70i 42i 12i 22 28 43 48 60 65 69 72 88 93 100 106 112 125 138 145 153 162 172 175 177 193 202 212 214 216 225 230 240 254 265 281 304 317 320 334 346 348 381 399 456 467 482 515 536 539 624 645 736 757 794 853 910 918 979 1069 1117 1209 1249 1301 1336 1340 1392 1420 1557 1561 1563 1564 1570 1586 1601 1617 2998 3057 3331 3634 3670 3714 3762 3762 3764 3813 3817 3822 3842 3842 3844", "B3LYP-D4_atoms_Å": "La 0.000 0.000 0.000; O 1.094 1.778 1.606; C 2.050 2.441 1.077; O 2.828 3.193 1.703; C 2.241 2.227 -0.448; O 1.056 1.867 -1.067; C 3.294 1.102 -0.618; O 2.743 -0.090 -0.043; C 3.625 0.872 -2.106; O 3.296 -0.253 -2.593; O 4.201 1.797 -2.719; H 2.686 3.155 -0.856; H 4.229 1.369 -0.098; O -1.907 0.767 -1.683; O -1.715 1.625 1.307; O 0.835 -2.532 0.224; O 0.402 -0.688 2.596; O -2.219 -1.477 0.537; O 0.660 -0.943 -2.407; H 2.906 -0.800 -0.694; H -2.815 0.795 -1.343; H -1.960 0.264 -2.511; H -2.285 1.196 1.964; H -1.048 2.110 1.825; H 0.519 -3.159 -0.445; H 0.638 -2.950 1.077; H -0.397 -0.801 3.136; H 0.755 0.188 2.841; H -2.192 -2.000 1.354; H -3.065 -1.003 0.573; H 0.585 -1.903 -2.519; H 1.623 -0.738 -2.520", "forms_compared_with_outer_waters": {"about": "Each is from its own search, and as DFT left it. Their free energies are by ωB97M-V and B3LYP-D4's vibrations, since the learned potential's were in doubt here.", "forms": [{"form": "[La(C₄H₃O₆)(H₂O)₆]", "spin": "singlet", "shape": "tricapped trigonal prismatic", "donors": {"carboxyl O of C₄H₃O₆": 1, "alcohol O of C₄H₃O₆": 1, "alcohol OH of C₄H₃O₆": 1, "H₂O": 6}, "the_ligands'_movable_protons_are_on": {"alcohol O, bound to the centre": 1}, "free_energy_kJ_per_mol": 0}, {"form": "[La(C₄H₃O₆)(H₂O)₅]", "spin": "singlet", "shape": "square antiprismatic", "donors": {"carboxyl O of C₄H₃O₆": 1, "alcohol O of C₄H₃O₆": 1, "alcohol OH of C₄H₃O₆": 1, "H₂O": 5}, "the_ligands'_movable_protons_are_on": {"alcohol O, bound to the centre": 1}, "free_energy_kJ_per_mol": 11}]}, "its_clusters_with_outer_waters": [{"hydrogen_bonds_given_to_the_outer_waters": 10, "hydrogen_bonds_taken_from_them": 10, "ωB97M-V_charge_on_them_e": 0.0, "B3LYP-D4_bonds_to_the_centre_Å": {"alcohol O of C₄H₃O₆": [2.487], "carboxyl O of C₄H₃O₆": [2.563], "alcohol OH of C₄H₃O₆": [2.81], "H₂O": [2.658, 2.663, 2.705, 2.707, 2.724, 2.734]}, "ωB97M-V_chemical_potential_less_that_with_no_outer_waters_kJ_per_mol": -35.8}], "the_first_cluster's_B3LYP-D4_atoms_Å": "La 0.000 0.000 0.000; O 0.969 2.036 1.220; C 1.809 2.772 0.627; O 2.368 3.772 1.148; C 2.138 2.342 -0.819; O 0.999 1.791 -1.406; C 3.268 1.294 -0.737; O 2.803 0.193 0.057; C 3.679 0.771 -2.127; O 3.628 -0.481 -2.290; O 4.040 1.611 -2.987; H 2.529 3.214 -1.372; H 4.160 1.743 -0.268; O -1.692 0.227 -2.044; O -1.947 1.715 0.765; O 0.839 -2.416 0.725; O -0.046 -0.180 2.728; O -2.174 -1.545 0.556; O 1.000 -1.250 -2.183; H 3.120 -0.612 -0.402; H -2.530 0.659 -1.818; H -1.264 0.803 -2.736; H -1.717 2.019 1.674; H -1.736 2.471 0.157; H 0.654 -3.036 -0.012; H 0.267 -2.714 1.465; H -0.410 0.672 3.060; H 0.927 -0.147 2.897; H -1.981 -2.042 1.384; H -2.992 -1.014 0.707; H 0.858 -2.219 -2.086; H 1.974 -1.106 -2.187; O 0.951 -0.480 -4.936; H 1.865 -0.152 -5.111; H 0.974 -0.843 -4.025; O -0.999 3.533 -1.016; H -1.501 3.602 -1.841; H -0.246 2.901 -1.220; O -0.228 1.739 -3.741; H 0.385 1.831 -2.959; H 0.172 1.023 -4.286; O -4.224 0.262 0.656; H -4.752 0.382 1.459; H -3.493 0.927 0.719; O 3.446 0.638 -5.464; H 3.744 0.981 -4.580; H 4.116 -0.014 -5.716; O 0.806 4.269 3.381; H 1.423 4.091 2.623; H 1.367 4.252 4.171; O -1.047 -2.688 2.760; H -0.741 -1.792 3.032; H -1.280 -3.190 3.573; O 0.155 -3.785 -1.605; H 0.305 -4.620 -2.072; H -0.771 -3.492 -1.818; O -2.253 -2.603 -1.955; H -2.044 -1.729 -2.341; H -2.324 -2.374 -0.998; O 2.698 -0.085 2.832; H 2.831 0.034 1.864; H 3.114 -0.936 3.039; O -1.733 -4.195 4.979; H -2.555 -3.899 5.403; H -1.071 -4.166 5.688; O -1.134 2.308 3.352; H -0.442 3.017 3.402; H -1.756 2.487 4.072"}], "run_times": ["a search by a learned potential (OrbMol-v2, with a cheap continuum), with single points and forces by B3LYP-D4 in C-PCM water in PySCF, 3 runs (38 to 39 atoms): 1,447 to 2,148 s each on 16 vCPUs (AMD EPYC, Intel Xeon).", "relaxation of the likeliest forms by B3LYP-D4 in C-PCM water, in PySCF, 7 runs (33 to 39 atoms): 264 to 3,108 s each on 16 vCPUs (AMD EPYC).", "a search by a learned potential (OrbMol-v2, with a cheap continuum and a closed-shell stand-in for the centre), with single points and forces by B3LYP-D4 in C-PCM water in PySCF, 3 runs (38 to 39 atoms): 1,096 to 2,647 s each on 16 vCPUs (AMD EPYC, Intel Xeon).", "a search by a learned potential (OrbMol-v2, with a cheap continuum), with single points by B3LYP-D4 in C-PCM water in PySCF (3 atoms): 18 s on 8 vCPUs (AMD EPYC).", "relaxation of the likeliest forms by B3LYP-D4 in C-PCM water, in PySCF (3 atoms): 17 s on 4 vCPUs (AMD EPYC).", "vibrations by B3LYP-D4 in C-PCM water, in PySCF (3 atoms): 5 s on 4 vCPUs (AMD EPYC).", "def2-TZVPD single points in PySCF, in four functionals in SMD water, and in ωB97M-V also in C-PCM and a vacuum (3 atoms): 11 s on 4 vCPUs (AMD EPYC).", "def2-TZVPD single points in PySCF, in four functionals in SMD water, and in ωB97M-V also in C-PCM and a vacuum, 5 runs (36 to 39 atoms): 790 to 1,342 s each on 16 vCPUs (AMD EPYC).", "def2-TZVPD single points in PySCF, in four functionals in SMD water, and in ωB97M-V also in C-PCM and a vacuum, 12 runs (26 to 33 atoms): 641 to 1,718 s each on 8 vCPUs (AMD EPYC, Intel Xeon).", "vibrations by B3LYP-D4 in C-PCM water, in PySCF, 4 runs (32 to 36 atoms): 1,482 to 2,047 s each on 32 vCPUs (AMD EPYC, Intel Xeon).", "a search of outer waters by a learned potential (OrbMol-v2, with a cheap continuum), 4 runs (65 to 72 atoms): 880 to 1,969 s each on 32 vCPUs (AMD EPYC, Intel Xeon).", "relaxation with outer waters by B3LYP-D4 in C-PCM water, in PySCF, 8 runs (65 to 72 atoms): 970 to 7,973 s each on 32 vCPUs (AMD EPYC, Intel Xeon).", "a search of outer waters by a learned potential (OrbMol-v2, with a cheap continuum), with a closed-shell stand-in for the centre, 4 runs (65 to 72 atoms): 2,049 to 2,743 s each on 32 vCPUs (AMD EPYC).", "def2-TZVPD single points in PySCF, in three functionals in SMD water, 3 runs (68 to 72 atoms): 1,031 to 1,217 s each on 60 vCPUs (AMD EPYC, Intel Xeon).", "vibrations with outer waters by B3LYP-D4 in C-PCM water, in PySCF, 15 runs (65 to 72 atoms): 2,678 to 6,650 s each on 32 vCPUs (AMD EPYC, Intel Xeon).", "vibrations by B3LYP-D4 in C-PCM water, in PySCF, 2 runs (26 to 29 atoms): 1,428 to 1,978 s each on 16 vCPUs (AMD EPYC, Intel Xeon).", "def2-TZVPD single points in PySCF, in three functionals in SMD water (65 atoms): 1,663 s on 32 vCPUs (AMD EPYC)."]}